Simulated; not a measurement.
{"property": "XPS core-level shifts at a defect", "host": "monoclinic HfO₂", "formula": "HfO2", "space_group": "P2_1/c", "defect": "La on a site of Hf next to an interstitial F", "symbol": "La_Hf–F_i(-2)", "charge": -2, "series": ["Core-level shifts of F in monoclinic HfO₂", "Core-level shifts of the host's atoms around a guest on a site of Hf next to an interstitial F in monoclinic HfO₂"], "method": "Every value is calculated by DFT, and not measured, in the plane-wave PAW program VASP 6.6.1. The cell has 144 sites, on a lattice from r²SCAN in our DFT code, with one mean-value k-point, a cutoff of 410 eV and the PAW files F, Hf_sv_GW, La and O. The start is the lowest state of this charge in an earlier search of many sites, shapes and spins, in r²SCAN and HSE06. Its relaxation is in the meta-GGA r²SCAN, as a closed shell. That state's bonds, charges and core levels are used to choose at most three atoms, within 5.5 Å of the defect. On that structure, r²SCAN, the screened hybrid HSE06 and the GGA PBEsol give each one's binding energy as the difference of two total energies (ΔSCF), without and with a whole core hole. Its electron leaves the cell, the valence electrons relax, and the atoms and the other core electrons are held. The hole has no spin, and there is no spin–orbit coupling. Such an energy holds a constant of the PAW file, so only its shift is given, from a reference in the same supercell. Our own code aligns each cell with the perfect one by its far atoms' core levels, and takes out the potential of a charged defect's images, as Kumagai and Oba's point charges (Phys. Rev. B 89, 195205) in the crystal's calculated static permittivity. Bader charges are from critic2, with the smooth valence density summed in the whole density's basins, so they can differ from all-electron ones. The warm-ups start from neutral atoms' density, which in a charged cell draws a harmless warning from VASP's mixer (BRMIX).", "definitions": "A positive shift is to a higher binding energy. It's that between two peaks of one sample, with one Fermi level, in the limit of few defects. A defect that moves the Fermi level also moves all the peaks together, which isn't counted. A charged defect's own potential is counted, with no screening by free carriers or by a nearby defect of the other sign. The initial-state part is from the Kohn–Sham core level in the ground state, and the screening part is the rest, which is negative where the electrons screen the hole better than at the reference. The final state is the one that an SCF with a closed shell reached, and there are no satellites, widths or intensities. Few atoms lie beside a dilute defect, so a shift doesn't show that its peak could be seen. A small v is a vacancy.", "lab_check": "This method missed its lab check, whose mark was a mean miss of 25%. On 36 shifts of a host's atom with one or two known bonds changed, r²SCAN's mean miss was 0.63 eV, or 56% of the measured shifts' mean size (59% in HSE06 and 52% in PBEsol). Of the 34 that were measured at 0.3 eV or more, it gave 33 the right sign and 1 almost no shift, but it gave the smaller shift of Si–H in silicon the wrong sign. All are lines of O, C, Si, Ge or As, so no metal's line was checked, and none was measured at a lone defect in a bulk crystal. They are of the same bond at a surface, at an interface or in a film, where its strain, screening and charge differ. Our shift was too large in 13 of the 14 where our defect was charged (mostly O–H), and too small in 15 of the 22 where it was neutral. On 6 shifts between two forms of a guest, mostly in heavily doped or implanted samples, r²SCAN's mean miss was 2.55 eV (89%), with every sign right. Most of that miss is from two shifts in SiO₂ between forms of opposite charge, which it made about 2.5 times too large.", "known_error": "In our tests in r²SCAN, a cell about twice as large moved 35 shifts at 16 charged defects by a mean 0.02 eV (1.5% of their mean size) and at most 0.08, and 12 shifts at 6 neutral ones by a mean 0.04 eV (6%) and at most 0.15, at a deep defect in silicon. A cutoff of 600 eV with harder PAW files for the light elements moved 20 shifts by a mean 0.01 eV (0.7%). Like atoms' core levels in the perfect cells differ by up to 0.04 eV, and mostly by under 0.01, so a shift of under 0.1 eV means little. Searching 61 defects again, with three times the random moves, found a lower state at 7 of their 183 stable charges (4%).", "notes": ["La's own line isn't given, as charge that falls into its 4f shell splits that line.", "In our tests on a few gas molecules, this PAW file for Hf, with its frozen core, made Hf 4f shifts from the HfO₂ molecule's line about 0.3 eV (19%) larger than all-electron ΔSCF's in PySCF."], "lines": [{"line": "F 1s", "atom": "F2", "which": "the defect's own F", "neighbours_in_r²SCAN": "3 Hf at 2.21 to 2.83 Å, 7 O at 2.35 to 2.72 Å and 1 La at 2.47 Å", "Bader_charge_in_r²SCAN_e": -0.8, "against": "the line of F_O(+1) in the same crystal", "shift_eV": {"r²SCAN": -2.11, "HSE06": -2.15, "PBEsol": -2.0}, "agreement_between_methods": "The three methods agree on the sign. They span 0.15 eV, or 7% of their mean size.", "parts_in_r²SCAN_eV": {"initial_state": -1.96, "screening": -0.15}, "alignment_and_images_included_in_r²SCAN_eV": -0.42, "reference_sites_in_r²SCAN": [{"neighbours": "3 Hf at 2.15 to 2.28 Å and 6 O at 2.48 to 2.77 Å", "Bader_charge_e": -0.79}]}, {"line": "O 1s", "atom": "O7", "which": "the O whose bonds the defect changes most, or one of several such, which is on or near a site of its own, 2.3 Å from the nearest part of the defect", "neighbours_in_r²SCAN": "2 Hf at 2.00 to 2.09 Å, 1 La at 2.35 Å, 1 F at 2.38 Å and 1 O at 2.39 Å", "Bader_charge_in_r²SCAN_e": -1.28, "against": "the line of O on the same kind of site in the perfect crystal", "shift_eV": {"r²SCAN": -1.13, "HSE06": -1.14, "PBEsol": -1.07}, "shift_from_the_mean_line_of_all_its_sites_eV": {"r²SCAN": -1.38, "HSE06": -1.4, "PBEsol": -1.3}, "agreement_between_methods": "The three methods agree on the sign. They span 0.07 eV, or 6% of their mean size.", "parts_in_r²SCAN_eV": {"initial_state": -1.05, "screening": -0.08}, "alignment_and_images_included_in_r²SCAN_eV": -0.22, "reference_sites_in_r²SCAN": [{"share": 0.5, "neighbours": "4 Hf at 2.14 to 2.25 Å", "Bader_charge_e": -1.35, "shift_from_the_mean_eV": 0.24}, {"is_this_atom's": true, "share": 0.5, "neighbours": "3 Hf at 2.04 to 2.14 Å", "Bader_charge_e": -1.29, "shift_from_the_mean_eV": -0.24}]}, {"line": "Hf 4f", "atom": "Hf4", "which": "the Hf whose bonds the defect changes most, or one of several such, which is on or near a site of its own, 2.2 Å from the nearest part of the defect", "neighbours_in_r²SCAN": "7 O at 2.00 to 2.32 Å and 1 F at 2.24 Å", "Bader_charge_in_r²SCAN_e": 2.65, "against": "the line of Hf in the perfect crystal", "shift_eV": {"r²SCAN": -0.39, "HSE06": -0.4, "PBEsol": -0.39}, "agreement_between_methods": "The three methods agree on the sign. They span 0.01 eV, or 3% of their mean size.", "parts_in_r²SCAN_eV": {"initial_state": -0.36, "screening": -0.03}, "alignment_and_images_included_in_r²SCAN_eV": -0.22, "reference_sites_in_r²SCAN": [{"neighbours": "7 O at 2.04 to 2.25 Å", "Bader_charge_e": 2.65}]}], "structure_in_r²SCAN": {"shape": "One La lies on a 7-fold site of Hf, with 7 O at 2.27 to 2.49 Å and 1 F at 2.47 Å. One F lies between the sites, with 3 Hf at 2.21 to 2.83 Å, 7 O at 2.35 to 2.72 Å and 1 La at 2.47 Å. Those two atoms are 2.47 Å apart.", "largest_force_eV_per_Å": 0.04, "triplet_above_the_closed_shell_at_this_structure_and_k_point_eV": 4.66, "nearest_and_most_shifted_atoms": {"columns": "atom, x, y and z (Å from the defect's middle), Bader charge (e), and initial-state shift (eV; F 1s, Hf 4f and O 1s) from its own site in the perfect crystal, or for one of the defect's own atoms from its reference", "rows": ["La1 1.147 0.155 -0.436 +2.15 –", "F2 -1.147 -0.155 0.437 -0.80 -1.96", "Hf3 -1.986 -0.168 2.478 +2.66 -0.21", "Hf4 -1.561 -2.302 -0.037 +2.65 -0.36", "O5 0.182 2.104 0.226 -1.27 -0.83", "O6 2.044 -1.374 1.075 -1.35 -0.52", "O7 -0.275 -1.485 -1.328 -1.28 -1.05", "O8 -2.766 1.385 1.167 -1.33 -0.47", "O9 0.446 0.968 -2.531 -1.29 -0.63", "O10 -0.929 -1.887 2.016 -1.29 -0.52", "O11 -3.255 -1.235 0.938 -1.35 -0.55", "O12 2.541 -1.396 -1.761 -1.33 -0.55", "O13 2.945 1.446 -1.564 -1.35 -0.61", "O14 2.509 1.376 1.258 -1.35 -0.60", "O15 -2.228 1.394 -1.473 -1.36 -0.41", "O16 -0.257 0.890 2.782 -1.30 -0.25", "O17 0.128 -1.524 -3.686 -1.27 -0.55"]}, "references": {"F_O(+1)": "One F lies on a 3-fold site of O, with 3 Hf at 2.15 to 2.28 Å and 6 O at 2.48 to 2.77 Å. The site of O that holds F is of kind 2 of 2, which has 3 Hf at 2.04 to 2.14 Å in the perfect crystal."}, "primitive_cell_Å": ["5.1136 0.0000 -0.0068", "0.0000 5.1816 0.0000", "-0.8647 0.0000 5.2237"], "supercell_matrix": [[-1, 2, -1], [1, 2, 1], [2, -1, -1]], "nearest_image_Å": 12.4}, "run_times": ["r²SCAN relaxation in VASP, with core levels and a triplet's single point (145 atoms): 1,059 s on 16 vCPUs (AMD EPYC).", "r²SCAN relaxation of the perfect cell in VASP, with core levels and Bader charges (144 atoms): 341 s on 16 vCPUs (AMD EPYC).", "r²SCAN relaxation in VASP, with core levels, a triplet's single point and Bader charges (144 atoms): 707 s on 16 vCPUs (AMD EPYC).", "r²SCAN single point in VASP, and its Bader charges in critic2, 3 runs (144 to 145 atoms): 274 to 326 s each on 16 vCPUs (AMD EPYC, Intel Xeon).", "r²SCAN single points without a core hole and with each, in VASP, from a semilocal warm-up, 4 runs (144 to 145 atoms): 580 to 1,982 s each on 16 vCPUs (AMD EPYC).", "HSE06 single point without a core hole, in VASP, from a semilocal warm-up, 3 runs (144 to 145 atoms): 1,096 to 1,950 s each on 16 vCPUs (AMD EPYC, Intel Xeon).", "HSE06 single point with a core hole, in VASP, from a semilocal warm-up, 7 runs (144 to 145 atoms): 1,254 to 2,654 s each on 16 vCPUs (AMD EPYC, Intel Xeon).", "PBEsol single points without a core hole and with each, in VASP, from a semilocal warm-up, 4 runs (144 to 145 atoms): 345 to 569 s each on 16 vCPUs (AMD EPYC).", "PBEsol single point without a core hole, in VASP, from a semilocal warm-up (144 atoms): 222 s on 16 vCPUs (AMD EPYC)."]}